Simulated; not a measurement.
{"formula": "La3SbO7", "space_group": "Cmcm", "property": "band gap", "method": {"name": "HSE06, without phonons or spin–orbit coupling, but for the values that name the coupling", "program": "dft"}, "notes": ["HSE06's band edges were sought on its k-mesh, at points where the ground state's bands lie at or near their edges, and where its own levels pointed to a narrower gap. So a place that symmetry doesn't fix is usually taken from those bands, and is only rough.", "The change that spin–orbit coupling makes to the gap is from HSE06 made self-consistent with it.", "Coordinates of k are in the reciprocal axes of the conventional cell."], "caution": "The crystal's structure or ground state is in some doubt; see the notes after the results.", "values": {"band_gap_eV": 4.62, "gap_type": "indirect", "valence_top_at": "zone-boundary point k = (1, 0, 0)", "conduction_bottom_at": "Γ", "least_direct_gap_eV": 4.96, "least_direct_gap_at": "near k = (0.11, 0, 0)", "band_gap_with_spin_orbit_eV": 4.61, "least_direct_gap_with_spin_orbit_eV": 4.94}, "structure": {"cell": {"a": 11.181, "b": 7.618, "c": 7.765}, "sites": [["La", "4a", 0, 0, 0], ["La", "8g", 0.2275, 0.2968, 0.25], ["Sb", "4b", 0, 0.5, 0], ["O", "4c", 0, 0.4242, 0.25], ["O", "8g", 0.1305, 0.0236, 0.25], ["O", "16h", 0.1243, 0.3167, 0.5345]], "relaxed_in": "r²SCAN", "starting_structure": "a calculated one from the Materials Project"}, "ground_state": {"method": "r²SCAN", "program": "dft", "energy_above_hull_meV_per_atom": 0, "band_gap_eV": 3.65, "band_gap_with_spin_orbit_eV": 3.65, "magnetic_order": "none"}, "notes_on_the_results": {"notes": ["The remaining notes are on the crystal's structure and ground state.", "Learned potentials relaxed some other structures of this formula and put them higher, and DFT didn't calculate them, so one may still be lower."], "on_the_method": {"known_error": "In our tests on crystals other than halides to which it gave 4 to 6 eV, HSE06 missed 14 measured band gaps by 0.4 eV on average, nearly always too narrow, and 28 edges of absorption by as much, either way."}}, "run_times": {"this_property": ["HSE06 single point with band energies, 2 runs (22 atoms, 3×3×3 k-mesh): 97 s (bands at 3 k-points) and 2.5 min (bands at 2 k-points) on 16 vCPUs (AMD EPYC).", "HSE06+SOC single point with band energies (22 atoms, 3×3×3 k-mesh, bands at 2 k-points): 9.1 min on 16 vCPUs (AMD EPYC).", "Together these used 3.5 vCPU-hours."]}}